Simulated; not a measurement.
{"formula": "La2SiO5", "space_group": "C2/c", "property": "point defect", "of": {"defect": "P on Si's site"}, "method": {"name": "r²SCAN supercell at one k-point, searched from several starting structures in PBEsol, corrected for its size, and set against HSE06's band edges", "program": "VASP 6.6.1, with our DFT code for the band edges and the permittivity, and pydefect 0.10.1 for the correction", "known_error": "Twenty donors' levels were 0.15 eV from measured ones on average, but the seven deeper than 0.1 eV were 0.4 off and the worst 1.4; formation energies were 0.5 eV off for Schottky and Frenkel pairs, nearly all in halides, and a like calculation of neutral oxygen vacancies was 0.8 eV off."}, "notes": ["Charges from +1 to −3 were calculated, in a supercell of 96 atoms whose images lie 11.1 Å apart. There, at one mean-value k-point, away from Γ, VASP relaxed 21 defect structures with PBEsol, and then, with r²SCAN, the best at each charge that the defect held. A relaxation stops, often at its first step in the second functional, once it is predicted to gain under 4 meV more in the first or 8 meV in the second, and that gain is counted. One that runs out of steps may have up to 50 meV left. The size correction (after Kumagai and Oba) uses a static permittivity of 13 to 22 by axis.", "The remaining notes are on the crystal's structure and ground state.", "The gap in r²SCAN is typically 20 to 30% too narrow, by our tests."], "caution": "Some of these results are doubtful; see the notes after them.", "values": {"stable_charges": null, "transition_levels": null, "formation_energy_with_fermi_level_at_valence_band_top_eV": null, "formation_energy_with_fermi_level_in_mid_gap_eV": null}, "structure": {"cell": {"a": 14.846, "b": 7.052, "c": 11.072, "beta": 121.6}, "sites": [["La", "8f", 0.0369, 0.2495, 0.4628], ["La", "8f", 0.1461, 0.1235, 0.8313], ["Si", "8f", 0.1787, 0.4153, 0.3126], ["O", "8f", 0.0167, 0.0891, 0.8947], ["O", "8f", 0.0964, 0.5143, 0.1589], ["O", "8f", 0.118, 0.2203, 0.3124], ["O", "8f", 0.1913, 0.4448, 0.9386], ["O", "8f", 0.2067, 0.13, 0.6649]], "relaxed_in": "r²SCAN", "starting_structure": "a calculated one from the Alexandria database"}, "ground_state": {"method": "r²SCAN", "program": "our DFT code", "energy_above_hull_meV_per_atom": 23, "magnetic_order": "none"}, "notes_on_the_results": {"notes": ["The band edges are HSE06's, by our DFT code, 6.3 eV apart. Aligned by the mean electrostatic potential, HSE06's valence-band top lies 0.73 eV below r²SCAN's, and its conduction-band bottom 0.41 eV above r²SCAN's, whose gap is 5.15 eV with the supercell's settings. Unless it is said below, a deep level stays put while those edges move, so its depth changes by that edge's shift.", "The defect's levels aren't settled, since at a charge of −2 and −3 a run didn't finish or didn't settle.", "The study goes on without counting those runs of the defect, so none of the numbers below is settled. As the Fermi level rises through the gap, the defect's charge goes from +1 to −1, then −3. (+1/−1) lies 5.16 eV above the valence-band top and 1.12 eV below the conduction-band bottom. It takes more than one electron at once (negative U), and there the charge 0 lies 0.19 eV higher with its electron self-trapped (and its self-interaction taken out). (−1/−3) lies 5.54 eV above the valence-band top and 0.74 eV below the conduction-band bottom. It takes more than one electron at once (negative U), and there the charge −2 lies 0.21 eV higher. A missing state could only deepen the donor level.", "At a charge of +1, it has 4 O at 1.54 Å, where Si had 4 O at 1.62 to 1.64 Å. At a charge of −1, it has 3 O at 1.57 to 1.62 Å, where Si had 4 O at 1.62 to 1.64 Å (of which 1 O is now 2.67 Å away), and lies 0.4 Å off the site, and one O atom has moved 1.2 Å away from the defect's site. At a charge of −3, it has 2 O at 1.64 Å, where Si had 4 O at 1.62 to 1.64 Å (of which 2 O are now 2.83 to 3.84 Å away), and lies 2.0 Å off the site.", "Formation energy, not settled: −0.48 eV with the Fermi level in mid-gap (−3.62 eV at the valence-band top and −1.06 eV at the conduction-band bottom), under the conditions of growth that favour the defect most, with chemical potentials, counted from the elements at 0 K, of −0.36 eV for P and −1.89 eV for Si, in equilibrium with solid La₄P₃O₄ (structure by analogy), solid LaPO₄ from the Materials Project and solid La₃O₃(PO₄) from the Materials Project. Where the energy is below zero, the defect would form until it had moved the Fermi level.", "At a charge of −3 the defect can capture a hole from the valence-band top, which frees 5.34 eV. Its luminescence isn't settled, since its levels aren't, so these numbers are only for information. The atoms then rearrange, by 20.1 amu^½ Å in mass-weighted distance, and give 2.03 eV to phonons, so the emission peaks at 3.30 eV. Of that relaxation, 0.39 eV is the correction for the cell's size, mostly for the ions' polarisation beyond it. The motion and its forces are only those within the cell. An atom moves by 1.5 Å or more, so that distance is too long if a like site lies nearer. By the forces that set off that motion, the phonons' mean energy is 41 meV, and so the Huang–Rhys factor is 49. That makes the band 0.68 eV wide at half its height in the cold, and 0.84 eV at 300 K. The two states' parabolas cross 1.3 eV up, which is the classical barrier to capture without light. Any error in HSE06's gap passes into these energies. This capture is at the level (−2/−3), 5.34 eV above the valence-band top and 0.94 eV below the conduction-band bottom. That isn't among the levels above, since the state at a charge of −2 misses being stable by 0.21 eV where it comes nearest. In that state, with one unpaired electron and 35% of the atoms' spin on one La, it has 3 O at 1.60 to 1.67 Å, where Si had 4 O at 1.62 to 1.64 Å (of which 1 O is now 2.58 Å away), and lies 0.4 Å off the site, and one O atom has moved 1.3 Å off its site.", "At a charge of −2 and −3 at least one starting structure didn't settle, or rearranged the whole cell, and is left out. Much of the conduction-band bottom lies on La, whose 4f levels r²SCAN misplaces, so the defect's levels are less sure than usual.", "At a charge of −3 it has moved so far that it is really an interstitial beside a vacancy. Only the nearest neighbours are listed, so longer bonds may be left out.", "The remaining notes are on the crystal's structure and ground state.", "The crystal lies 23 meV per atom above another structure of this formula, one from the Materials Project in space group P2_1/c."]}, "run_times": {"this_property": ["Our DFT code, r²SCAN single point (32 atoms, 24 k-points): 18 s on 4 vCPUs (AMD EPYC).", "Our DFT code, HSE06 single point with band energies (32 atoms, 12 k-points, bands at 1 k-point): 3.1 min on 16 vCPUs (AMD EPYC).", "Our DFT code, r²SCAN single point with band energies (32 atoms, 45 k-points, bands at 4 k-points): 12 s on 16 vCPUs (AMD EPYC).", "Our DFT code, r²SCAN DFPT Γ-point phonons, permittivity and Born charges with their ground state (32 atoms, 24 k-points, further k-points of its own for the field's response): 1.7 min on 16 vCPUs (AMD EPYC).", "pydefect, finite-size charge corrections, 29 runs: 2 to 7 s each on 4 vCPUs, summing to 71 s.", "Its runs, timed or not, include those on the perfect crystal, and any on an element, but not those behind its hull of competing phases."]}}